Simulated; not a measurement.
{"formula": "La12Ni6Al", "space_group": "Im-3", "property": "orbital make-up of the electronic states", "method": {"name": "r²SCAN, with Löwdin's projections of the states", "program": "our DFT code", "known_error": "In our tests on 61 crystals, our DFT code and VASP agreed within 0.05 eV on a centre and 1 point on a share nine times in ten, but another choice of orbitals often changes a share by 10 to 60% of itself, and typically moves a centre by 0.1 eV, or by 0.3 for an early metal's d and 0.7 for a metal's p."}, "notes": ["Our DFT code projects the states on free atoms' orbitals, made orthogonal by Löwdin's method, and our own script averages over energy, so counts and shares are approximate.", "A shell's centre is the mean energy of the middle 80% of its filled states, over all its element's atoms, and its marks are the means around their 10% and 90% points. Its count includes its share of the bonds, so a formally empty shell has one too.", "Energies are from the Fermi level, and states are counted down to −12 eV, or −17 for La 5d and Al 3p. A shell may have gaps between its marks, so its centre is a mean and needn't be a level. Weight in a distant band can pull a mark far out, and the centre too.", "Densities of states are of both spins, and are converged to about 5%, except beside narrow peaks and in dips. Those at the Fermi level are averaged over about 0.1 eV, so beside a steep edge they take in its tail.", "The rest of the states lies in shells that aren't named, such as most elements' outer s, or in no orbital, as between the atoms. Most metals' empty p shells aren't projected on, so their neighbours' counts and shares take in part of that weight.", "The d shell of La is wide enough to take in part of the neighbours' states, so its weight in the filled states and at the Fermi level can be too high.", "The f shell of La is empty in the free atom, so its count is mixed in from other states, and its weight in the filled states and at the Fermi level depends much on the projection."], "values": {"filled_shells": {"La 5d": {"electrons_per_atom": 2.3, "centre_eV": -1.62, "lower_mark_eV": -3.2, "upper_mark_eV": -0.3}, "La 4f": {"electrons_per_atom": 0.2, "centre_eV": -1.45, "lower_mark_eV": -2.7, "upper_mark_eV": -0.2}, "Ni 3d": {"electrons_per_atom": 8.8, "centre_eV": -2.14, "lower_mark_eV": -2.7, "upper_mark_eV": -1.4}, "Al 3p": {"electrons_per_atom": 2.2, "centre_eV": -1.23, "lower_mark_eV": -2.4, "upper_mark_eV": -0.5}}, "states_at_the_fermi_level_per_eV_per_atom": 0.95, "mean_states_per_eV_per_atom_in_ranges_from_the_fermi_level": {"−1.5 to 0 eV": 0.9, "−0.3 to 0 eV": 0.62, "0 to 0.3 eV": 1.13, "0 to 1.5 eV": 1.28}, "shares_at_the_fermi_level_percent": {"La 5d": 66, "Ni 3d": 8, "La 4f": 7, "Al 3p": 2, "the rest": 16}, "states_at_the_fermi_level_per_eV_per_atom_of_its_element": {"La 5d": 0.99, "La 4f": 0.1, "Ni 3d": 0.25, "Al 3p": 0.38}}, "structure": {"cell": {"a": 10.18}, "sites": [["La", "24g", 0, 0.1808, 0.31], ["Ni", "12e", 0.126, 0, 0.5], ["Al", "2a", 0, 0, 0]], "relaxed_in": "r²SCAN", "starting_structure": "a calculated one from the Alexandria database"}, "ground_state": {"method": "r²SCAN", "program": "our DFT code", "energy_above_hull_meV_per_atom": 5, "magnetic_order": "none"}, "notes_on_the_results": {"notes": ["Within 1.5 eV of the Fermi level the density of states, per eV and atom and averaged over about 0.1 eV, is highest (1.71) at the upper end of that range. Within 1.5 eV of the Fermi level it is lowest (0.50) at −0.25 eV."]}, "run_times": {"this_property": ["Our DFT code, r²SCAN single point with density of states (19 atoms, 5×5×5 k-mesh, 9×9×9 k-mesh for the density of states): 45 s on 16 vCPUs (AMD EPYC)."]}}